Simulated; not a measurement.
{"formula": "EuHgSnS4", "space_group": "Ama2", "property": "orbital make-up of the electronic states", "method": {"name": "r²SCAN+rVV10, with Löwdin's projections of the states", "program": "our DFT code", "known_error": "In our tests on 61 crystals, our DFT code and VASP agreed within 0.05 eV on a centre and 1 point on a share nine times in ten, but another choice of orbitals often changes a share by 10 to 60% of itself, and typically moves a centre by 0.1 eV, or by 0.3 for an early metal's d and 0.7 for a metal's p."}, "notes": ["Our DFT code projects the states on free atoms' orbitals, made orthogonal by Löwdin's method, and our own script averages over energy, so counts and shares are approximate.", "A shell's centre is the mean energy of the middle 80% of its filled states, over all its element's atoms, and its marks are the means around their 10% and 90% points. Its count includes its share of the bonds, so a formally empty shell has one too.", "Energies are from the valence-band top, and states are counted down to −12 eV, or −17 for Eu 5d, Hg 5d, Sn 5s, Sn 5p and S 3p. A shell may have gaps between its marks, so its centre is a mean and needn't be a level. Weight in a distant band can pull a mark far out, and the centre too.", "The shares of the highest filled and the lowest empty state are means over any states that are degenerate with them. Those within 0.3 eV can differ, since a flatter band nearby can outweigh that state.", "The rest of the states lies in shells that aren't named, such as most elements' outer s, or in no orbital, as between the atoms. At the lowest empty state it is so large that the named shells are a poor description. Most metals' empty p shells aren't projected on, so their neighbours' counts and shares take in part of that weight.", "The d shell of Eu is wide enough to take in part of the neighbours' states, so its weight in the filled states can be too high.", "The remaining notes are on the crystal's structure and ground state.", "r²SCAN can make the volume of a compound of divalent Eu 5% too small.", "r²SCAN puts europium's filled 4f states too high, so the real gap may be much wider than r²SCAN's.", "The ground state's band edges weren't searched for again with spin–orbit coupling, so its gap with that may be too wide. The ground state's two gaps alone don't show whether spin–orbit coupling has inverted the bands.", "With spin–orbit coupling a gap in r²SCAN+rVV10 is usually too narrow, unless the bands are inverted, so it needn't be nearer the real one than the gap without.", "r²SCAN+rVV10 can choose the wrong magnetic order, or give one to a crystal that really has none."], "structure": {"cell": {"a": 10.251, "b": 10.302, "c": 6.617}, "sites": [["Eu", "4a", 0, 0, 0], ["Hg", "4b", 0.25, 0.176, 0.4616], ["Sn", "4b", 0.25, 0.2886, 0.9905], ["S", "4b", 0.25, 0.0832, 0.8024], ["S", "4b", 0.25, 0.4468, 0.7313], ["S", "8c", 0.0678, 0.2663, 0.2198]], "relaxed_in": "r²SCAN+rVV10", "starting_structure": "a calculated one from the Open Quantum Materials Database"}, "values": {"filled_shells": {"Eu 5d": {"electrons_per_atom": 1.3, "centre_eV": null, "lower_mark_eV": null, "upper_mark_eV": -2.7}, "Eu 4f": {"electrons_per_atom": 6.9, "centre_eV": -0.06, "lower_mark_eV": -0.1, "upper_mark_eV": 0.0}, "Hg 5d": {"electrons_per_atom": 9.9, "centre_eV": -7.88, "lower_mark_eV": -8.5, "upper_mark_eV": -6.5}, "Sn 5s": {"electrons_per_atom": 1.2, "centre_eV": -9.87, "lower_mark_eV": -15.1, "upper_mark_eV": -6.4}, "Sn 5p": {"electrons_per_atom": 2.0, "centre_eV": null, "lower_mark_eV": null, "upper_mark_eV": -3.9}, "S 3p": {"electrons_per_atom": 4.7, "centre_eV": -3.92, "lower_mark_eV": -6.9, "upper_mark_eV": -2.4}}, "shares_within_0.3_eV_of_the_valence_band_top_percent": {"Eu 4f": 97, "S 3p": 1, "the rest": 1}, "shares_within_0.3_eV_of_the_conduction_band_bottom_percent": {"S 3p": 34, "Sn 5s": 15, "Eu 4f": 9, "Eu 5d": 6, "Sn 5p": 3, "Hg 5d": 1, "the rest": 32}, "shares_of_the_highest_filled_state_percent": {"Eu 4f": 97, "S 3p": 2}, "shares_of_the_lowest_empty_state_percent": {"S 3p": 32, "Sn 5s": 12, "Hg 5d": 2, "Sn 5p": 1, "the rest": 52}}, "ground_state": {"method": "r²SCAN+rVV10", "program": "our DFT code", "energy_above_hull_meV_per_atom": 62, "magnetic_order": "antiferromagnetic"}, "notes_on_the_results": {"notes": ["Part of Eu 5d lies far down, among the s bands, which pull its lower mark down to −14.2 eV, and can pull its centre too, which comes out at −6.19 eV, so neither is given as a value.", "Part of Sn 5p lies far down, among the s bands, which pull its lower mark down to −14.1 eV, and can pull its centre too, which comes out at −7.58 eV, so neither is given as a value.", "These states are calculated without spin–orbit coupling, which would split Eu 4f, Hg 5d and Sn 5p, and could mix or swap the make-up of the band edges."]}, "run_times": {"this_property": ["Our DFT code, r²SCAN+rVV10 single point with density of states (28 atoms, 45 k-points, 270-point k-mesh for the density of states, spin-polarised): 4.2 min on 16 vCPUs (AMD EPYC)."]}}